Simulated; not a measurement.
{"molecule": "CO", "what": "The cross section and rate for the ionisation of carbon monoxide by electrons, with its polarisability, in the gas", "formula": "CO", "about": "Each species is calculated as one molecule in vacuum, in its lowest form found. Molecules are chosen to fill series, and some have never been made.", "series": ["The ions of MO, in the gas", "The ions of C(O)Hₙ, in the gas", "The ions of COFₙ, in the gas", "The ions of COClₙ, in the gas", "The ions of COBrₙ, in the gas", "The ions of COIₙ, in the gas"], "method": {"structure": "The lowest form found of the neutral, a singlet, from starts that the learned potential OrbMol-v2 proposed. It was relaxed in ωB97X-D3(BJ), in PySCF.", "cross_section": "The binary-encounter-Bethe (BEB) model of Kim and Rudd (Phys. Rev. A 50, 3954), a formula with no fitted constant, on the binding and kinetic energies of Hartree–Fock orbitals from PySCF 2.15.1. Those are in def2-TZVP. The level with the largest share (100%) of the orbital that ωB97X-D3(BJ)'s ion lacks is moved to ωB97M-V's vertical ionisation energy, as is any that lies above that, and the others keep Hartree–Fock's energies, which are often too deep. The rates depend strongly on those levels, so they're rougher than the peak. It's the total over all the ions that a collision gives, but leaves out excitation followed by autoionisation. Orbitals of like energies are listed together.", "on_G₀W₀'s_levels": "The same sum, on ωB97X-D3(BJ)'s orbitals in that basis, with their binding energies from PySCF's G₀W₀ (density-fitted, by analytic continuation), and with no level moved. Each estimates a band of the photoelectron spectrum, without spin–orbit coupling, though beyond about 20 eV a real band often breaks up into satellites. Levels that DFT puts deeper than 40 eV only keep DFT's energies, and are marked so. A level's make-up is Löwdin's, in the free atoms' orbitals.", "dipole_and_polarisability": "ωB97M-V without its VV10 term, in PySCF, with all electrons in x2c-TZVPPall and diffuse functions. The polarisability is the electronic part alone, from the dipole in small static fields."}, "checks_against_measurements": ["On 13 measured peak cross sections of main-group molecules (etchants, CO2 and halides of Si, Ga, Ge and Sn), BEB on Hartree–Fock's levels is off by a mean of 1.54 Å² (20.6%), and it misses the limits that were set beforehand (20% in values, 50% in their differences, and 85% of those with the right sign). Its mean signed error is -9.8%, and its largest is 3.71 Å². Its differences between related molecules are 38% off, and 10 of the 11 that are clearly not zero have the right sign. On those 13, BEB on G₀W₀'s levels is off by 22.7%, and misses the limits too. On 7 more (alcohols, oxides of nitrogen and C2H2), which are too few to judge, the two are off by 12.5% and 20.6%, or 16.1% and 19.5% with a rough value for SiMe4.", "The rates, and the cross sections away from the peak, aren't checked.", "On 240 measured photoelectron bands up to 20 eV, of 50 small closed-shell molecules with no metal (matched in order), G₀W₀ is off by a mean of 0.24 eV (1.6%) and at most 1.0 eV, which passes the limit of 3% that was set beforehand. On 58 measured first bands of closed shells, many with heavy atoms, G₀W₀ is off by a mean of 0.15 eV (1.3%) and at most 0.5 eV, which passes the limit of 3% that was set beforehand. Radicals' aren't checked.", "On 16 measured polarisabilities (of hydrides, halides, three metallocenes and OsO4), ωB97M-V is off by a mean of 0.31 Å³ (3.6%), which passes the limit of 6% that was set beforehand, as do its trends. It had no case like this one, so this counts as unchecked."], "vertical_ionisation_energy_eV": {"ωB97M-V": 14.23, "PBE0-D3(BJ)": 14.0, "r²SCAN-D4": 13.84, "B2GP-PLYP-D3(BJ)": 14.03, "CCSD(T)": 13.99}, "Hartree–Fock_orbitals_[binding_eV,kinetic_eV,electrons]": [[15.1, 42.7, 2, "moved to the ionisation energy"], [17.4, 54.1, 4], [21.9, 72.3, 2], [41.5, 78.7, 2], [309.1, 436.3, 2], [562.3, 794.4, 2]], "BEB_cross_section_Å²": {"15 eV": 0.0359, "20 eV": 0.406, "30 eV": 1.29, "50 eV": 2.19, "70 eV": 2.52, "100 eV": 2.62, "200 eV": 2.28, "500 eV": 1.44, "1000 eV": 0.897}, "its_peak": {"eV": 98, "Å²": 2.62}, "BEB_rate_coefficient_for_Maxwellian_electrons_m³_per_s": {"kT = 2 eV": {"value": 8.4e-18, "with_the_methods'_highest_and_lowest_ionisation_energies": [8.4e-18, 1e-17]}, "kT = 3 eV": {"value": 1.4e-16, "with_the_methods'_highest_and_lowest_ionisation_energies": [1.4e-16, 1.5e-16]}, "kT = 5 eV": {"value": 1.5e-15, "with_the_methods'_highest_and_lowest_ionisation_energies": [1.5e-15, 1.7e-15]}, "kT = 10 eV": {"value": 1.2e-14, "with_the_methods'_highest_and_lowest_ionisation_energies": [1.2e-14, 1.2e-14]}}, "on_G₀W₀'s_levels": {"G₀W₀_levels_[binding_eV,kinetic_eV,electrons,make-up]": [[14.2, 44.1, 2, "53% C 2s, 33% C 2p"], [17.1, 55.6, 4, "72% O 2p, 26% C 2p"], [20.0, 73.2, 2, "65% O 2p, 21% O 2s"], [35.7, 79.9, 2, "59% O 2s"], [282.7, 435.4, 2, "100% C 1s", "DFT's"], [525.8, 793.7, 2, "100% O 1s", "DFT's"]], "BEB_cross_section_Å²": {"15 eV": 0.0389, "20 eV": 0.431, "30 eV": 1.37, "50 eV": 2.31, "70 eV": 2.65, "100 eV": 2.75, "200 eV": 2.39, "500 eV": 1.51, "1000 eV": 0.94}, "its_peak": {"eV": 97, "Å²": 2.76}, "BEB_rate_coefficient_for_Maxwellian_electrons_m³_per_s": {"kT = 2 eV": 9e-18, "kT = 3 eV": 1.5e-16, "kT = 5 eV": 1.6e-15, "kT = 10 eV": 1.3e-14}, "agreement": "Its first level, at 14.16 eV, is within 1% of ωB97M-V's vertical ionisation energy. Its peak is 5% above that on Hartree–Fock's levels, and its rate at kT = 3 eV is 7% above theirs."}, "in_ωB97M-V": {"dipole_moment_D": 0.07, "mean_polarisability_Å³": 1.97}, "atoms_in_ωB97X-D3(BJ)_Å": "C 0.000 0.000 0.000; O -1.125 -0.028 -0.020", "run_times": ["ωB97X-D3(BJ) relaxations of a neutral species, with its vibrations, and its single points in four functionals and with spin–orbit coupling, and its ions at that structure, its Hartree–Fock orbitals and its dipole in small fields, in PySCF (2 atoms): 21 s on 4 vCPUs (AMD EPYC).", "ωB97X-D3(BJ) single points of a neutral and its cation, with the neutral's Hartree–Fock orbitals and G0W0 levels, in PySCF (2 atoms): 8 s on 4 vCPUs (AMD EPYC)."]}